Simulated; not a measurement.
{"formula": "NbNi14In", "space_group": "P4/mmm", "property": "relaxed structure and formation energy", "method": {"name": "r²SCAN", "program": "dft", "known_error": "On magnetic metals in our tests, it missed measured formation enthalpies by 0.08 eV per atom and volumes by 2% on average. Its competing phases and elements may have used any of our builds. Put on one zero, their energies agreed within 0.13 meV per atom in nine of ten, but about one magnetic run in fifty ended in another state."}, "notes": ["A learned potential took the relaxation's first steps, and DFT finished it. No distortion of lower symmetry was looked for, except any that an order of spins or orbitals brings, so the crystal may be unstable against one.", "The hull is built from a list of measured and predicted phases of these elements, in the same method. Most of those were relaxed by a learned potential and then loosely by DFT, which in a few left the potential's cell as it was.", "In our tests the cohesive energies of 22 transition metals missed by 0.4 eV per atom on average, and a compound carries its elements' errors in proportion.", "The states at the Fermi level are averaged over about 0.1 eV.", "A label such as Ni1 counts that element's sites, in the structure's order.", "The formation energy is relative to bcc Nb, ferromagnetic fcc Ni and tetragonal In.", "Our list of phases has no other structure of this formula, so none was compared.", "r²SCAN can give a metal moments that are too large, or that the real one lacks, and can choose the wrong order."], "caution": "Some of these results are doubtful; see the notes after them.", "structure": {"cell": {"a": 5.07, "c": 7.122}, "sites": [["Nb", "1a", 0, 0, 0], ["Ni", "1b", 0, 0, 0.5], ["Ni", "1d", 0.5, 0.5, 0.5], ["Ni", "2e", 0, 0.5, 0.5], ["Ni", "2f", 0, 0.5, 0], ["Ni", "8r", 0.247, 0.247, 0.2649], ["In", "1c", 0.5, 0.5, 0]], "relaxed_in": "r²SCAN", "before_relaxation": {"source": "a calculated one from the Alexandria database", "space_group": "P4/mmm", "cell": {"a": 5.138, "c": 7.164}, "sites": [["Nb", "1a", 0, 0, 0], ["Ni", "1b", 0, 0, 0.5], ["Ni", "1d", 0.5, 0.5, 0.5], ["Ni", "2e", 0, 0.5, 0.5], ["Ni", "2f", 0, 0.5, 0], ["Ni", "8r", 0.2465, 0.2465, 0.2636], ["In", "1c", 0.5, 0.5, 0]]}}, "values": {"formation_energy_eV_per_atom": -0.038, "energy_above_hull_meV_per_atom": 60, "cohesive_energy_eV_per_atom": 4.66, "band_gap_eV": 0.0, "states_at_fermi_level_per_eV_per_atom": 0.96, "unenhanced_sommerfeld_coefficient_mJ_per_K2_per_mol_of_atoms": 2.26, "density_g_per_cm3": 9.34, "volume_Å3_per_atom": 11.44, "magnetic_order": "antiferromagnetic", "kind_of_order_is_decided_in_this_method": false, "net_moment_μB_per_formula_unit": 0.0, "dimensions_of_bonding": 3, "is_polar": false, "nearest_neighbours_Å": {"Ni–Ni": 2.44, "Nb–Ni": 2.54, "Ni–In": 2.54}, "neighbours": {"Nb": "12 Ni (4 at 2.54 and 8 at 2.59 Å) [cuboctahedron]", "Ni1, Ni2 and Ni3": "12 Ni at 2.44 to 2.54 Å [cuboctahedron]", "Ni4": "2 Nb at 2.54 Å, 2 In at 2.54 Å and 8 Ni at 2.60 Å [cuboctahedron]", "Ni5": "10 Ni at 2.44 to 2.60 Å, 1 Nb at 2.59 Å and 1 In at 2.62 Å [cuboctahedron]", "In": "12 Ni (4 at 2.54 and 8 at 2.62 Å) [cuboctahedron]"}, "shortest_distances_of_other_pairs_Å": {"Nb–In": 3.59}, "lowest_mixture_of_other_formulas": [{"formula": "Ni", "share_of_atoms": 0.625}, {"formula": "NbNi3", "space_group": "Pmmn", "share_of_atoms": 0.25, "formation_energy_eV_per_atom": -0.281, "structure_is_from": "the Materials Project"}, {"formula": "NiIn", "space_group": "P6/mmm", "share_of_atoms": 0.125, "formation_energy_eV_per_atom": -0.222, "structure_is_from": "the Materials Project"}], "energy_above_that_mixture_meV_per_atom": 60}, "notes_on_the_results": {"notes": ["The magnetic order is undecided, since the lowest states are too close to rank with confidence."]}, "run_times": {"relaxation_and_ground_state": ["The learned potential PET-OMat, first guess at the structure, which DFT may not use (16 atoms): 7 s on 4 vCPUs (Intel Xeon).", "r²SCAN single point, 10 runs (16 atoms): from 30 s (256 k-points, light settings) to 61 s (256 k-points, spin-polarised, light settings) on 4 vCPUs (Intel Xeon), summing to 8.5 min.", "r²SCAN single point, 6 runs: from 9 s (16 atoms, 1,210 k-points) to 2.7 min (32 atoms, 588 k-points, spin-polarised) on 16 vCPUs, summing to 4.5 min.", "r²SCAN relaxation, 3 runs: from 10 s (16 atoms, 200 k-points, spin-polarised, 5 steps) to 3.5 min (32 atoms, 588 k-points, spin-polarised, 4 steps) on 16 vCPUs, summing to 3.9 min.", "r²SCAN single point with band energies (32 atoms, 588 k-points, bands at 85 k-points, spin-polarised): 4.9 min on 16 vCPUs (Intel Xeon).", "Together these used 4.1 vCPU-hours."]}}